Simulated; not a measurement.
{"material": "amorphous Ta₀.₇Hf₀.₃O₂.₃₅ on monolayer MoS₂", "family": "amorphous insulators on monolayer channels", "design": {"channel": "MoS2", "host": "Ta", "guest": "Hf", "share": 0.3, "nitrogen": 0}, "what": "one periodic stack of amorphous Ta₀.₇Hf₀.₃O₂.₃₅ and monolayer MoS₂, with two interfaces", "formula": "Hf10Mo12Ta24H8O84S24", "method": "A stack is periodic, with one perfect trigonal prismatic sheet of 12 formula units between the two faces of a film of the insulator. The film was melted and quenched alone by the learned potential PET-MAD, with every mass set to 25 u, and four hydrogens on each face, which extra anions balance (two H₂O in an oxide). Restraints kept it within 21 Å, the anions apart, and each hydrogen on an anion near its face. That potential, with D3's dispersion, laid the sheet on the film and set the stack's height. Then r²SCAN+rVV10 relaxed its atoms for up to about eight steps at Γ, and r²SCAN at one other k-point lined up the sheet and the film's middle by the potentials at their atoms. The insulator's edges are medians over 6 cells of the glass alone, which PET-MAD quenched and r²SCAN relaxed. They are from PBE0 with 1/ε∞ of exact exchange, in one snapshot of PET-MAD's zero-point and 300 K vibrations. The sheet is cut from the 2H crystal, as r²SCAN+rVV10 relaxes that. Its edges are the free sheet's in HSE06, each moved as spin–orbit coupling moves r²SCAN's. The code is our DFT code, but for the crystal, the spin–orbit shifts and the glass's ε∞, which are VASP's.", "check_against_measurements": {"summary": "This method failed its check, against 20 barriers for holes by photoemission on MoS₂ and WS₂ of one or more layers. A change of insulator was 1.31 eV off (root mean square), where 0.5 was allowed and predicting no change gives 1.28. The values were 1.0 eV off, and the worst, one each of TiO₂ and ZnO, 2.5 eV. Three changes of channel on silica were 0.95 eV off, against 0.57. Six conduction edges by internal photoemission were from 0.4 eV too low to 1.4 eV too high. These figures are from before hydrogen was tethered to the anions in the melt. The channel's gap, which the barrier for electrons subtracts, is unchecked, as are the density, the permittivity and the bonds.", "properties": {}}, "caveats": ["The barriers rest on the dipoles of the film's faces, which the potential and the assumed amount of hydrogen set, and the standard errors leave that out. The potential feels no long-range field, and nothing keeps a film unpolarised. So a stack's barriers are for the film's middle, between faces whose own can differ by 2 eV. An insulator that is grown on a sheet may meet it quite differently, and its screening of the sheet's gap isn't included.", "A stack has a gap if r²SCAN gives it over 0.3 eV at its one k-point. The others are averaged in, and the mean is unsound if they are the majority.", "By our own rule, a cell is partly crystallised if its cations' strongest Bragg peak is over half a perfect crystal's. Glassy ones have 0.15 to 0.4 of it, and some lie between.", "The hybrid's gaps of these glasses can miss those of real films by about 2 eV either way. Silica's is 9.9 eV against a measured 8.9 (Afanas'ev and Stesmans, 2000).", "The quick quench leaves defects in some films, such as molecules of water, or silicon with under four anions."], "this_stack": {"electron_barrier_ev": 1.986, "hole_barrier_ev": 1.673, "r2scan_gap_at_one_k_point_ev": 2.137}, "mean_of_all_stacks": {"electron_barrier_ev": 1.596, "hole_barrier_ev": 2.063, "percent_with_a_gap": 100.0}, "partly_crystallised": false, "strongest_bragg_peak_of_the_cations": 0.253, "closest_pair_across_without_hydrogen": {"atoms": "S–O", "angstrom": 2.94}, "hydrogens_on_no_anion": 0, "quench_ps": 13.8, "structure_from_learned_potential": {"lattice_angstrom": [[11.0, 0.0, 0.0], [-5.5, 9.526, 0.0], [0.0, 0.0, 27.538]], "sites_fractional": [["Mo", 0.149, 0.6755, 0.0643], ["S", 0.8146, 0.3423, 0.0075], ["S", 0.8154, 0.3423, 0.1205], ["Mo", 0.3161, 0.0086, 0.0642], ["S", 0.9823, 0.675, 0.0078], ["S", 0.9824, 0.6753, 0.1207], ["Mo", 0.1475, 0.1749, 0.065], ["S", 0.8153, 0.8413, 0.0077], ["S", 0.8157, 0.8428, 0.1205], ["Mo", 0.315, 0.5097, 0.0652], ["S", 0.9824, 0.1759, 0.0076], ["S", 0.9802, 0.1777, 0.1199], ["Mo", 0.4821, 0.8423, 0.0641], ["S", 0.1499, 0.5097, 0.0079], ["S", 0.1472, 0.509, 0.1209], ["Mo", 0.4822, 0.3419, 0.0649], ["S", 0.1492, 0.0095, 0.0081], ["S", 0.1495, 0.0081, 0.1207], ["Mo", 0.6489, 0.6752, 0.0643], ["S", 0.3136, 0.3425, 0.0098], ["S", 0.3147, 0.3422, 0.1216], ["Mo", 0.8148, 0.009, 0.0638], ["S", 0.482, 0.6747, 0.0082], ["S", 0.4833, 0.6771, 0.1209], ["Mo", 0.6486, 0.1756, 0.0642], ["S", 0.3154, 0.842, 0.0078], ["S", 0.3157, 0.8421, 0.1205], ["Mo", 0.8155, 0.5085, 0.0643], ["S", 0.4822, 0.176, 0.0081], ["S", 0.4822, 0.175, 0.121], ["Mo", 0.9825, 0.8416, 0.0642], ["S", 0.6486, 0.5083, 0.0082], ["S", 0.6498, 0.5096, 0.1208], ["Mo", 0.9814, 0.3432, 0.0637], ["S", 0.6482, 0.0092, 0.0075], ["S", 0.6488, 0.0092, 0.1204], ["O", 0.7399, 0.9017, 0.4843], ["O", 0.7378, 0.5381, 0.7551], ["O", 0.6182, 0.7009, 0.7456], ["Ta", 0.4571, 0.3173, 0.6578], ["O", 0.1594, 0.9802, 0.8042], ["Ta", 0.4905, 0.82, 0.376], ["Ta", 0.4409, 0.2835, 0.296], ["O", 0.5263, 0.0062, 0.3756], ["O", 0.2508, 0.3901, 0.26], ["Ta", 0.6075, 0.0692, 0.8231], ["O", 0.4772, 0.751, 0.5399], ["O", 0.5, 0.3, 0.4859], ["O", 0.4498, 0.2592, 0.7228], ["Ta", 0.8084, 0.502, 0.4076], ["O", 0.4396, 0.0497, 0.7846], ["Ta", 0.1646, 0.7794, 0.4249], ["O", 0.2188, 0.9953, 0.7019], ["O", 0.2795, 0.3033, 0.6636], ["O", 0.4539, 0.7167, 0.3154], ["O", 0.5336, 0.0496, 0.511], ["Hf", 0.5847, 0.7057, 0.4934], ["O", 0.9629, 0.0841, 0.4035], ["O", 0.942, 0.9892, 0.7269], ["Ta", 0.3172, 0.1048, 0.7624], ["O", 0.3923, 0.2614, 0.8145], ["O", 0.2941, 0.7732, 0.3836], ["O", 0.4399, 0.1521, 0.6332], ["Hf", 0.9656, 0.3933, 0.3257], ["O", 0.6754, 0.5019, 0.8476], ["O", 0.0928, 0.3196, 0.4871], ["Ta", 0.8229, 0.5691, 0.55], ["O", 0.1589, 0.937, 0.3856], ["O", 0.724, 0.3386, 0.68], ["Ta", 0.7867, 0.5391, 0.6876], ["O", 0.3017, 0.909, 0.5629], ["O", 0.454, 0.9022, 0.6292], ["Ta", 0.342, 0.516, 0.3133], ["O", 0.9264, 0.732, 0.6977], ["O", 0.4236, 0.3387, 0.9171], ["Ta", 0.002, 0.0026, 0.7923], ["Hf", 0.6605, 0.247, 0.4956], ["Ta", 0.007, 0.4299, 0.4701], ["O", 0.4857, 0.9313, 0.8871], ["O", 0.9734, 0.6802, 0.4034], ["Hf", 0.4558, 0.3877, 0.4232], ["Ta", 0.3891, 0.3357, 0.5347], ["O", 0.4996, 0.3879, 0.5877], ["O", 0.7003, 0.6269, 0.5278], ["O", 0.6067, 0.5044, 0.6709], ["O", 0.5315, 0.6314, 0.8319], ["O", 0.0261, 0.9855, 0.4959], ["O", 0.174, 0.5011, 0.3325], ["Hf", 0.1181, 0.1822, 0.2645], ["O", 0.765, 0.1049, 0.8578], ["Ta", 0.1986, 0.3433, 0.7204], ["O", 0.6644, 0.5422, 0.4153], ["O", 0.727, 0.3675, 0.5535], ["Hf", 0.4547, 0.6901, 0.7774], ["O", 0.8547, 0.8155, 0.8132], ["O", 0.1784, 0.1852, 0.7553], ["O", 0.6843, 0.0283, 0.5795], ["O", 0.9817, 0.23, 0.2947], ["O", 0.0135, 0.0653, 0.2094], ["Ta", 0.8427, 0.0436, 0.3329], ["Ta", 0.1345, 0.0873, 0.3806], ["O", 0.8547, 0.4879, 0.4779], ["O", 0.9998, 0.016, 0.3184], ["O", 0.8, 0.1885, 0.3511], ["O", 0.9603, 0.483, 0.2656], ["Ta", 0.8409, 0.0866, 0.6173], ["O", 0.5722, 0.194, 0.8687], ["O", 0.9683, 0.4259, 0.4031], ["O", 0.7891, 0.426, 0.3437], ["Hf", 0.9118, 0.0786, 0.479], ["O", 0.2721, 0.4076, 0.5652], ["O", 0.6943, 0.8954, 0.3653], ["O", 0.2087, 0.5035, 0.6769], ["Hf", 0.299, 0.9477, 0.6366], ["O", 0.9852, 0.1181, 0.8331], ["O", 0.308, 0.1726, 0.2406], ["O", 0.0266, 0.465, 0.5441], ["Hf", 0.0108, 0.9177, 0.6735], ["Ta", 0.151, 0.6167, 0.7043], ["O", 0.1729, 0.7453, 0.6592], ["O", 0.9958, 0.2818, 0.6259], ["O", 0.2468, 0.1981, 0.325], ["O", 0.9516, 0.4979, 0.7156], ["O", 0.9987, 0.7372, 0.5355], ["O", 0.4314, 0.4868, 0.4833], ["O", 0.0117, 0.3019, 0.7342], ["O", 0.1456, 0.6252, 0.4633], ["Ta", 0.6945, 0.6464, 0.7983], ["Ta", 0.4849, 0.9157, 0.5617], ["Ta", 0.1364, 0.9346, 0.5335], ["O", 0.8729, 0.943, 0.6307], ["Hf", 0.6248, 0.205, 0.3561], ["Ta", 0.8295, 0.2752, 0.717], ["O", 0.4972, 0.7336, 0.4321], ["O", 0.3235, 0.4775, 0.7607], ["O", 0.8335, 0.2259, 0.4796], ["Ta", 0.5208, 0.3291, 0.862], ["O", 0.5664, 0.2197, 0.2857], ["O", 0.6734, 0.2942, 0.4227], ["O", 0.3813, 0.4673, 0.3729], ["O", 0.7252, 0.2049, 0.7726], ["O", 0.2623, 0.1475, 0.5413], ["O", 0.2555, 0.2135, 0.4255], ["O", 0.8389, 0.587, 0.6169], ["O", 0.507, 0.4692, 0.2883], ["O", 0.9526, 0.1377, 0.5531], ["O", 0.7737, 0.1159, 0.6785], ["O", 0.4808, 0.2755, 0.3642], ["O", 0.7476, 0.9732, 0.2722], ["O", 0.2242, 0.9084, 0.4756], ["O", 0.5548, 0.8915, 0.8001], ["Ta", 0.0824, 0.3388, 0.5629], ["O", 0.1187, 0.9438, 0.6075], ["O", 0.2767, 0.7014, 0.7547], ["H", 0.3365, 0.1601, 0.2088], ["H", 0.8887, 0.5053, 0.258], ["H", 0.9126, 0.0107, 0.2102], ["H", 0.6614, 0.8842, 0.271], ["H", 0.5115, 0.8596, 0.8905], ["H", 0.8631, 0.1172, 0.8515], ["H", 0.5118, 0.984, 0.9171], ["H", 0.334, 0.334, 0.916]]}, "structure_after_r2scan": {"lattice_angstrom": [[11.0, 0.0, 0.0], [-5.5, 9.526, 0.0], [0.0, 0.0, 27.538]], "sites_fractional": [["Mo", 0.0797, 0.66, 0.0694], ["S", 0.7464, 0.3276, 0.0126], ["S", 0.7469, 0.3267, 0.1262], ["Mo", 0.246, 0.9929, 0.0692], ["S", 0.9127, 0.6597, 0.0129], ["S", 0.9134, 0.6604, 0.1263], ["Mo", 0.079, 0.1594, 0.0694], ["S", 0.7461, 0.8261, 0.0127], ["S", 0.7473, 0.8282, 0.1262], ["Mo", 0.2461, 0.4935, 0.0697], ["S", 0.9134, 0.1604, 0.0123], ["S", 0.9121, 0.1604, 0.1254], ["Mo", 0.4129, 0.8268, 0.0693], ["S", 0.0804, 0.4939, 0.0127], ["S", 0.0792, 0.4932, 0.1262], ["Mo", 0.4133, 0.3274, 0.0697], ["S", 0.0795, 0.9931, 0.0125], ["S", 0.0801, 0.9929, 0.1258], ["Mo", 0.5799, 0.6604, 0.0699], ["S", 0.2461, 0.3268, 0.0133], ["S", 0.2451, 0.3257, 0.1265], ["Mo", 0.7463, 0.9938, 0.0689], ["S", 0.4132, 0.6597, 0.013], ["S", 0.4128, 0.6606, 0.1264], ["Mo", 0.5804, 0.1605, 0.0693], ["S", 0.246, 0.8264, 0.0125], ["S", 0.2464, 0.8267, 0.1261], ["Mo", 0.7463, 0.4936, 0.0698], ["S", 0.4134, 0.1606, 0.0131], ["S", 0.4131, 0.1598, 0.1258], ["Mo", 0.9133, 0.8268, 0.0694], ["S", 0.5803, 0.4944, 0.0133], ["S", 0.5798, 0.4936, 0.1267], ["Mo", 0.9131, 0.3271, 0.069], ["S", 0.579, 0.9937, 0.0122], ["S", 0.58, 0.9935, 0.1258], ["O", 0.7647, 0.9066, 0.4862], ["O", 0.7346, 0.5403, 0.7555], ["O", 0.6339, 0.7161, 0.738], ["Ta", 0.4949, 0.3191, 0.6578], ["O", 0.1499, 0.0001, 0.8007], ["Ta", 0.53, 0.833, 0.3764], ["Ta", 0.4809, 0.2993, 0.2961], ["O", 0.5599, 0.0179, 0.3722], ["O", 0.2851, 0.3988, 0.2623], ["Ta", 0.5983, 0.0653, 0.8157], ["O", 0.4945, 0.7533, 0.5385], ["O", 0.5372, 0.3099, 0.4847], ["O", 0.4597, 0.2677, 0.7238], ["Ta", 0.8401, 0.5059, 0.4112], ["O", 0.4271, 0.0505, 0.7822], ["Ta", 0.1986, 0.7823, 0.4287], ["O", 0.2262, 0.9983, 0.7001], ["O", 0.3162, 0.3054, 0.6539], ["O", 0.5017, 0.7342, 0.3163], ["O", 0.5634, 0.0595, 0.5153], ["Hf", 0.6075, 0.7105, 0.494], ["O", 0.9984, 0.0842, 0.406], ["O", 0.9433, 0.9989, 0.715], ["Ta", 0.3126, 0.115, 0.7599], ["O", 0.3794, 0.267, 0.8136], ["O", 0.334, 0.7827, 0.3891], ["O", 0.4643, 0.1456, 0.6348], ["Hf", 0.0106, 0.4018, 0.3309], ["O", 0.6588, 0.5135, 0.847], ["O", 0.127, 0.3209, 0.4936], ["Ta", 0.8474, 0.5769, 0.5521], ["O", 0.1911, 0.9374, 0.3882], ["O", 0.7091, 0.3472, 0.6782], ["Ta", 0.7906, 0.5562, 0.6879], ["O", 0.3249, 0.9165, 0.5644], ["O", 0.4617, 0.8876, 0.6311], ["Ta", 0.3782, 0.5321, 0.3131], ["O", 0.9348, 0.7415, 0.7049], ["O", 0.428, 0.331, 0.9196], ["Ta", 0.9922, 0.0153, 0.7822], ["Hf", 0.694, 0.2541, 0.4976], ["Ta", 0.0429, 0.4332, 0.4755], ["O", 0.4648, 0.9269, 0.8773], ["O", 0.0089, 0.6806, 0.4066], ["Hf", 0.4851, 0.3956, 0.4224], ["Ta", 0.4256, 0.341, 0.5343], ["O", 0.5394, 0.3822, 0.5862], ["O", 0.724, 0.6286, 0.527], ["O", 0.6145, 0.5218, 0.6677], ["O", 0.512, 0.6286, 0.8191], ["O", 0.0508, 0.9899, 0.498], ["O", 0.218, 0.5398, 0.328], ["Hf", 0.1589, 0.1915, 0.2671], ["O", 0.7485, 0.0924, 0.8537], ["Ta", 0.1992, 0.3395, 0.6986], ["O", 0.6977, 0.5478, 0.4164], ["O", 0.7659, 0.3767, 0.5559], ["Hf", 0.4554, 0.6915, 0.7619], ["O", 0.8479, 0.8313, 0.8079], ["O", 0.1759, 0.1965, 0.7424], ["O", 0.7022, 0.0146, 0.5822], ["O", 0.0582, 0.247, 0.3171], ["O", 0.0242, 0.1085, 0.2149], ["Ta", 0.8869, 0.0528, 0.3383], ["Ta", 0.1696, 0.0882, 0.3805], ["O", 0.8895, 0.4904, 0.4805], ["O", 0.0357, 0.0148, 0.3188], ["O", 0.8361, 0.1969, 0.3482], ["O", 0.9675, 0.4278, 0.2641], ["Ta", 0.8646, 0.07, 0.6169], ["O", 0.5752, 0.2051, 0.8589], ["O", 0.0151, 0.4244, 0.4078], ["O", 0.8373, 0.439, 0.3471], ["Hf", 0.9368, 0.0815, 0.4807], ["O", 0.318, 0.4227, 0.5644], ["O", 0.7346, 0.9133, 0.3723], ["O", 0.2012, 0.5016, 0.6533], ["Hf", 0.3167, 0.9472, 0.6376], ["O", 0.9708, 0.1373, 0.8174], ["O", 0.3426, 0.1864, 0.2402], ["O", 0.0589, 0.4549, 0.5527], ["Hf", 0.0227, 0.9141, 0.6702], ["Ta", 0.1447, 0.6007, 0.6922], ["O", 0.1638, 0.7453, 0.6553], ["O", 0.0572, 0.2389, 0.6335], ["O", 0.2893, 0.1926, 0.3257], ["O", 0.9438, 0.5022, 0.7064], ["O", 0.0251, 0.7397, 0.5363], ["O", 0.4619, 0.4921, 0.4822], ["O", 0.0226, 0.3338, 0.7215], ["O", 0.1776, 0.6293, 0.4695], ["Ta", 0.6915, 0.6554, 0.7945], ["Ta", 0.5062, 0.9161, 0.5639], ["Ta", 0.1618, 0.9395, 0.5345], ["O", 0.8713, 0.91, 0.6245], ["Hf", 0.6648, 0.2176, 0.3551], ["Ta", 0.8299, 0.2842, 0.7112], ["O", 0.5308, 0.7355, 0.431], ["O", 0.334, 0.4863, 0.733], ["O", 0.8658, 0.231, 0.4818], ["Ta", 0.5132, 0.3326, 0.8597], ["O", 0.6084, 0.2389, 0.2851], ["O", 0.7126, 0.2974, 0.4235], ["O", 0.4013, 0.4696, 0.3723], ["O", 0.7248, 0.1952, 0.7656], ["O", 0.291, 0.155, 0.5399], ["O", 0.2929, 0.2172, 0.4248], ["O", 0.8578, 0.6075, 0.6187], ["O", 0.5432, 0.4851, 0.2888], ["O", 0.9685, 0.1417, 0.555], ["O", 0.7943, 0.1402, 0.6687], ["O", 0.5274, 0.2968, 0.364], ["O", 0.7917, 0.9869, 0.277], ["O", 0.2553, 0.9151, 0.4776], ["O", 0.5419, 0.8892, 0.7892], ["Ta", 0.1268, 0.3389, 0.5688], ["O", 0.1389, 0.9528, 0.6061], ["O", 0.2697, 0.6891, 0.7417], ["H", 0.3759, 0.1824, 0.208], ["H", 0.9003, 0.4538, 0.2537], ["H", 0.924, 0.0545, 0.2213], ["H", 0.7007, 0.9028, 0.2751], ["H", 0.4735, 0.8443, 0.876], ["H", 0.8473, 0.118, 0.8419], ["H", 0.4986, 0.9711, 0.9087], ["H", 0.3331, 0.3091, 0.9261]]}, "definitions": "The barrier for holes is the channel's valence edge less the insulator's, and that for electrons is the insulator's conduction edge less the channel's. By our own rule, the glass's valence edge passes over one filled level for every 20 anions, which in oxides usually puts it 0.2 to 0.7 eV under the highest, and with nitrogen can put it further. Its conduction edge passes over up to as many empty levels that are spread over fewer than ten atoms.", "run_times": ["r²SCAN and HSE06 on the channel in our DFT code, 2 runs (3 to 12 atoms): 8 to 30 s each on 16 vCPUs (AMD EPYC, Intel Xeon).", "melt, quench and vibrations of the glass with PET-MAD, 6 runs (97 atoms): 1,628 to 2,008 s each on 4 vCPUs (AMD EPYC).", "r²SCAN relaxation of the glass in our DFT code, 6 runs (97 atoms): 129 to 604 s each on 16 vCPUs (AMD EPYC, Intel Xeon).", "levels of the glass in our DFT code, once with HSE06 and twice with dielectric-dependent PBE0, 6 runs (97 atoms): 219 to 440 s each on 16 vCPUs (AMD EPYC, Intel Xeon).", "melt and quench of the film with PET-MAD, 16 runs (126 atoms): 765 to 1,824 s each on 4 vCPUs (AMD EPYC, Intel Xeon).", "relaxation of the sheet on the film with PET-MAD and D3, 16 runs (162 atoms): 427 to 564 s each on 4 vCPUs (AMD EPYC).", "r²SCAN+rVV10 relaxation of the stack in our DFT code, 16 runs (162 atoms): 81 to 314 s each on 16 vCPUs (AMD EPYC, Intel Xeon)."]}